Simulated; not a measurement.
{"formula": "Rb2PdCl2F4", "space_group": "I4/mmm", "property": "electric field gradients and quadrupole couplings", "method": {"name": "r²SCAN", "program": "dft", "known_error": "In our tests on 74 crystals, 83 quadrupole couplings of various elements lay typically 10% from the measured ones, and within 25% four times in five, though small ones can be far off."}, "notes": ["The gradients are for atoms at rest. Vzz is the tensor's principal value of largest size. A coupling is the size of eQVzz/h, for the isotope's tabulated quadrupole moment Q (Stone, IAEA, INDC(NDS)-0833, 2021).", "The remaining notes are on the crystal's structure and ground state.", "In our tests on compounds of Rh, Ir, Pd, Pt or Au with oxygen or a halogen, the gap in r²SCAN was typically 30 to 50% narrower than HSE06's, which may itself be too wide."], "structure": {"cell": {"a": 6.701, "c": 8.105}, "sites": [["Rb", "4d", 0, 0.5, 0.25], ["Pd", "2a", 0, 0, 0], ["Cl", "4e", 0, 0, 0.2846], ["F", "8h", 0.2037, 0.2037, 0]], "relaxed_in": "r²SCAN", "starting_structure": "a calculated one, made by putting other elements into a structure from the Materials Project or the Crystallography Open Database and relaxing it with the learned potential PET-OMat"}, "values": {"sites": {"Rb": {"Vzz_1e21_V_per_m2": 3.4, "asymmetry": 0.0, "isotope": "87Rb", "quadrupole_coupling_size_MHz": 11.0, "highest_NQR_line_MHz": 5.49}, "Pd": {"Vzz_1e21_V_per_m2": null}, "Cl": {"Vzz_1e21_V_per_m2": 26.6, "asymmetry": 0.0, "Vzz_axis": "along c (towards a neighbouring Pd)", "isotope": "35Cl", "quadrupole_coupling_size_MHz": 52.5, "highest_NQR_line_MHz": 26.3}, "F": {"Vzz_1e21_V_per_m2": 21.0, "asymmetry": 0.08}}}, "ground_state": {"method": "r²SCAN", "program": "dft", "energy_above_hull_meV_per_atom": 26, "magnetic_order": "none"}, "notes_on_the_results": {"notes": ["In 10²¹ V/m², Vzz comes out as −1.28 (asymmetry 0.00) at Pd. That isn't given as a value, since it's what is left of large parts that cancel, on which our codes have disagreed.", "By Löwdin's projections, Cl's p orbital along the axis of Vzz holds 1.51 electrons, and the two across it 1.96 each on average. These counts move charge from anions to cations, so they compare only between sites with like neighbours, and to about 0.03 electron. In our tests such counts followed large changes of a gradient, but not always those of about 10%."]}, "run_times": {"this_property": ["r²SCAN single point with electric field gradients (9 atoms, 192 k-points): 9 s on 4 vCPUs (Intel Xeon).", "r²SCAN single point (9 atoms, 192 k-points): 11 s on 4 vCPUs (Intel Xeon).", "Together these used 80 vCPU-seconds."]}}